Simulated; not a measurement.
{"formula": "NbVGeC", "space_group": "P-3m1", "property": "plasma frequency and Fermi velocity", "method": {"name": "r²SCAN", "program": "The DFT code and BoltzTraP2 26.3.1", "known_error": "In our tests on 28 metals, its plasma frequencies missed the measured ones by 13% in the median and were mostly too high, most of all in the magnets Fe and FeSn, at 1.7 and 2.6 times the measured."}, "notes": ["BoltzTraP2 interpolated the bands from 216 irreducible k-points. The sums over the Fermi surface are at 300 K, without spin–orbit coupling. The plasma frequency is Drude's, unscreened. All electrons are taken to have one mean free path λ, which isn't calculated. Correlations that make electrons heavier are left out."], "values": {"plasma_frequency_eV": 4.3, "rms_fermi_velocity_1e5_m_per_s": 4.23, "resistivity_times_mean_free_path_1e-16_ohm_m2": 13.3, "lowest_plasma_frequency_eV": 3.72, "highest_plasma_frequency_eV": 4.56, "resistivity_times_mean_free_path_along_best_axis_1e-16_ohm_m2": 11.9, "resistivity_times_mean_free_path_along_worst_axis_1e-16_ohm_m2": 17.2}, "structure": {"cell": {"a": 3.136, "c": 12.293}, "sites": [["Nb", "2d", "1/3", "2/3", 0.0986], ["V", "2d", "1/3", "2/3", 0.4177], ["Ge", "2d", "1/3", "2/3", 0.7344], ["C", "1a", 0, 0, 0], ["C", "1b", 0, 0, 0.5]], "relaxed_in": "r²SCAN", "starting_structure": "a calculated one, made by putting other elements into a structure from the Materials Project or the Crystallography Open Database and relaxing it with the learned potential PET-OMat"}, "ground_state": {"method": "r²SCAN", "program": "dft", "energy_above_hull_meV_per_atom": 41, "magnetic_order": "none"}, "notes_on_the_results": {"notes": ["The plasma frequency is 4.56 eV in the ab plane and 3.72 along c, with a root mean square of 4.30. On their own k-mesh, these sums have 0.52 states per eV and atom at the Fermi level.", "The resistivity times λ is 11.9 × 10⁻¹⁶ Ω m² in the ab plane and 17.2 along c, with a harmonic mean of 13.3."]}, "run_times": {"this_property": ["r²SCAN single point with band energies (8 atoms, 588 k-points, bands at 100 k-points): 14 s on 4 vCPUs (AMD EPYC).", "r²SCAN single point with band energies, 2 runs (8 atoms, 588 k-points): 8 s (bands at 216 k-points) and 9 s (bands at 320 k-points) on 16 vCPUs (AMD EPYC).", "BoltzTraP2, band interpolation and Boltzmann transport, 2 runs (8 atoms, 6 bands): 6 s (216 irreducible k-points) and 8 s (100 irreducible k-points) on 4 vCPUs (AMD EPYC).", "Together these used 6.4 vCPU-minutes."]}}